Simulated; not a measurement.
{"formula": "WRhIr4", "space_group": "Cmmm", "property": "optical response and colour of a metal", "method": {"name": "r²SCAN", "program": "dft", "known_error": "In our tests on 21 metals, its reflectance near 633 nm missed the measured one by 4 percentage points in the median, but by 19 to 28 in copper, TiN and AuAl₂, and in an earlier test by 38 in VN."}, "notes": ["The spectrum is that of independent particles, without local fields or spin–orbit coupling. The free electrons' damping isn't calculated, but taken as 0.1 eV. The transitions between bands are smeared by 0.1 eV, and their lifetimes, which would smooth peaks and dips, are left out.", "A reflectance is a flat surface's at normal incidence, and the colour is that of its mirror reflection in daylight. They and ε are means over polarisations. The film is free-standing and has that mean ε, and the sunlight is AM1.5G. The sphere is far smaller than the wavelength, and a value for a range is a mean over photon energy.", "The lowest plasmon is taken as the first energy at which ε₁ rises through zero with an ε₂ under 2, or under 5 if that zero is sharp. The strongest peak of energy loss can lie far higher. Over 8 eV ε₁ often grazes zero, so the plasmon can be many eV wide, and another zero could have counted. Its energy hasn't been tested against measurement."], "structure": {"cell": {"a": 3.856, "b": 11.497, "c": 3.879}, "sites": [["W", "2a", 0, 0, 0], ["Rh", "2c", 0.5, 0, 0.5], ["Ir", "4i", 0, 0.3405, 0], ["Ir", "4j", 0, 0.1669, 0.5]], "relaxed_in": "r²SCAN", "starting_structure": "a calculated one from the Alexandria database"}, "values": {"unscreened_plasma_energy_of_free_electrons_eV": 5.94, "least_unscreened_plasma_energy_over_polarisations_eV": 4.73, "polarisation_of_plasmon_and_onset": "along c", "lowest_plasmon_eV": 13.89, "interband_onset_eV": null, "reflectance_percent": {"450 nm": 67, "550 nm": 69, "633 nm": 70, "650 nm": 70}, "permittivity_at_633_nm": {"ε1": -8.6, "ε2": 49}, "interband_ε2": {"0.5 eV": 108, "0.75 eV": 93, "1 eV": 72, "1.25 eV": 54, "1.5 eV": 47, "2 eV": 47, "3 eV": 28, "5 eV": 9.8}, "plasmonic_quality_−ε1/ε2_at_633_nm": 0.18, "colour_CIELAB": {"L*": 86, "a*": 0, "b*": 2, "C*": 2}, "sunlight_absorbed_by_an_opaque_piece_percent": 29, "daylight_through_a_10_nm_film_percent": 8, "width_of_hyperbolic_range_eV": 0.0, "absorption_of_a_small_sphere_in_water_um2_per_um3": {"400 to 700 nm": 7.2, "700 to 1350 nm": 2.6}, "mean_interband_ε2_from_800_to_2500_nm": 72}, "ground_state": {"method": "r²SCAN", "program": "dft", "energy_above_hull_meV_per_atom": 26, "magnetic_order": "none"}, "notes_on_the_results": {"notes": ["The free electrons' plasma energy is 5.94 eV (5.7 along a, 4.7 along b and 7.1 along c). The plasmon is given for light polarised along c, where the crystal conducts best. That polarisation's ε₁ first rises through zero at 8.96 eV, but with an ε₂ of 3.2 that is too damped to count as a plasmon. With such a loss a zero counts only if its width is under a fifth of its energy, and this one's width is 4.77 eV. The lowest zero that is sharp, or has little loss, is the plasmon at 13.89 eV.", "For light polarised along c, the ε₂ of the transitions between bands is already over 1 at 0.3 eV, the lowest energy that is looked at, so no onset is given. A clear window, in which it stays under 1 just above the plasmon, is looked for only where the plasmon lies under 5 eV.", "The absorption of a small sphere of it in water has no strong, clear peak between 0.5 and 5 eV, but rises to 40 μm² per μm³ by 5 eV. The sphere's plasmon needs ε₁ near −3.5 and a small ε₂.", "From 1.29 eV to 1.77 eV, ε₁ is negative for one polarisation and positive for another, and that is the widest of several such stretches. But to count as hyperbolic it has to be larger in size than ε₂ in both, and no such range is 0.05 eV wide. Within that stretch it comes nearest at 1.54 eV, where ε is 9.5 + 51i along a, −3.7 + 50i along b and −8.5 + 45i along c."]}, "run_times": {"this_property": ["r²SCAN single point with independent-particle optics (6 atoms, 672 k-points, 336-point k-mesh for the optics, 110 bands, k·p interpolation between the k-points): 76 s on 4 vCPUs (AMD EPYC)."]}}